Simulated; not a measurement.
{"formula": "CaPtF6", "space_group": "P-31c", "property": "electronic permittivity and Born charges", "method": {"name": "HSE06 perturbation theory, with the ions held, on the structure from r²SCAN", "program": "dft", "known_error": "In our tests of HSE06 on 19 crystals without moments, the electronic permittivity was typically 2% from the measured one, and at worst 35% too low."}, "notes": ["The indices and the reflectance, at normal incidence, hold well below the gap and above the vibrations, and the polarisability is by Clausius and Mossotti's relation. A single permittivity is a mean over directions, and the single index and the reflectance follow from the mean electronic permittivity. The principal indices are listed lowest first, and the birefringence is their spread.", "Tensors have x along a and y in the plane of a and b, and a Born tensor is that of the atom at its site's listed position, with a row for each direction of the field.", "The structure's stability wasn't tested in HSE06.", "The values leave out spin–orbit coupling.", "The remaining notes are on the crystal's structure and ground state.", "In our tests on compounds of Rh, Ir, Pd, Pt or Au with oxygen or a halogen, the gap in r²SCAN was typically 30 to 50% narrower than HSE06's, which may itself be too wide.", "With spin–orbit coupling a gap in r²SCAN is usually too narrow, so it needn't be nearer the real one than the gap without."], "values": {"electronic_permittivity": 2.33, "refractive_index": 1.53, "principal_refractive_indices": [1.518, 1.518, 1.544], "birefringence": 0.026, "reflectance_below_the_gap": 0.043, "electronic_polarisability_Å3_per_formula_unit": 8.5, "electronic_permittivity_tensor": [[2.3, 0, 0], [0, 2.3, 0], [0, 0, 2.38]], "born_charges_e": [{"site": "Ca", "mean": 2.66, "tensor": [[2.51, 0, 0], [0, 2.51, 0], [0, 0, 2.95]]}, {"site": "Pt", "mean": 3.09, "tensor": [[3.04, 0.13, 0], [-0.13, 3.04, 0], [0, 0, 3.2]]}, {"site": "F", "mean": -0.96, "tensor": [[-0.55, 0.27, 0.22], [0.2, -1.3, -0.71], [0.15, -0.7, -1.03]]}]}, "structure": {"cell": {"a": 5.175, "c": 9.996}, "sites": [["Ca", "2c", "1/3", "2/3", 0.25], ["Pt", "2b", 0, 0, 0], ["F", "12i", -0.0024, 0.3013, 0.1148]], "relaxed_in": "r²SCAN", "starting_structure": "a calculated one from the Alexandria database"}, "ground_state": {"method": "r²SCAN", "program": "dft", "energy_above_hull_meV_per_atom": 0, "magnetic_order": "none"}, "run_times": {"this_property": ["HSE06 single point (16 atoms, 12 k-points): 8 s on 16 vCPUs (Intel Xeon).", "HSE06 DFPT permittivity and Born charges with their ground state (16 atoms, 12 k-points, further k-points of its own for the field's response): 16 s on 16 vCPUs (AMD EPYC).", "Together these used 6.4 vCPU-minutes."]}}